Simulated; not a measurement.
{"formula": "C22H24N4O4Zn", "space_group": "P-1", "property": "electric field gradients and quadrupole couplings", "method": {"name": "r²SCAN+rVV10", "program": "dft", "known_error": "In our tests on 74 crystals, 83 quadrupole couplings of various elements lay typically 10% from the measured ones, and within 25% four times in five, though small ones can be far off."}, "notes": ["The gradients are for atoms at rest. Vzz is the tensor's principal value of largest size. A coupling is the size of eQVzz/h, for the isotope's tabulated quadrupole moment Q (Stone, IAEA, INDC(NDS)-0833, 2021). A site's number counts its element's sites in the structure's order.", "Our tests had no ²H, and no ¹⁴N in a molecule. Where water or a CH₃, NH₃ or NH₄ group turns, a measured coupling is an average, and can be far smaller.", "The remaining notes are on the crystal's structure and ground state.", "The gap in r²SCAN+rVV10 is typically 20 to 30% too narrow, by our tests."], "values": {"sites": {"N1": {"Vzz_1e21_V_per_m2": -10.3, "asymmetry": 0.08, "Vzz_axis": "at 41° to its shortest bond (to C)", "isotope": "14N", "quadrupole_coupling_size_MHz": 5.1, "highest_NQR_line_MHz": 3.93}, "N2": {"Vzz_1e21_V_per_m2": -8.04, "asymmetry": 0.26, "Vzz_axis": "at 59° to its shortest bond (to C)", "isotope": "14N", "quadrupole_coupling_size_MHz": 3.97, "highest_NQR_line_MHz": 3.24}, "H1": {"Vzz_1e21_V_per_m2": 2.69, "asymmetry": 0.01, "isotope": "2H", "quadrupole_coupling_size_MHz": 0.186, "highest_NQR_line_MHz": 0.14}, "H2": {"Vzz_1e21_V_per_m2": 2.84, "asymmetry": 0.03, "isotope": "2H", "quadrupole_coupling_size_MHz": 0.196, "highest_NQR_line_MHz": 0.149}, "H3": {"Vzz_1e21_V_per_m2": 2.75, "asymmetry": 0.06, "isotope": "2H", "quadrupole_coupling_size_MHz": 0.19, "highest_NQR_line_MHz": 0.146}, "H4": {"Vzz_1e21_V_per_m2": 3.0, "asymmetry": 0.14, "isotope": "2H", "quadrupole_coupling_size_MHz": 0.207, "highest_NQR_line_MHz": 0.163}, "H5": {"Vzz_1e21_V_per_m2": 2.46, "asymmetry": 0.06, "isotope": "2H", "quadrupole_coupling_size_MHz": 0.17, "highest_NQR_line_MHz": 0.13}, "H6": {"Vzz_1e21_V_per_m2": 2.8, "asymmetry": 0.02, "isotope": "2H", "quadrupole_coupling_size_MHz": 0.194, "highest_NQR_line_MHz": 0.146}, "H7": {"Vzz_1e21_V_per_m2": 2.84, "asymmetry": 0.03, "isotope": "2H", "quadrupole_coupling_size_MHz": 0.196, "highest_NQR_line_MHz": 0.149}, "H8": {"Vzz_1e21_V_per_m2": 2.81, "asymmetry": 0.03, "isotope": "2H", "quadrupole_coupling_size_MHz": 0.194, "highest_NQR_line_MHz": 0.147}, "H9": {"Vzz_1e21_V_per_m2": 2.83, "asymmetry": 0.04, "isotope": "2H", "quadrupole_coupling_size_MHz": 0.195, "highest_NQR_line_MHz": 0.148}, "H10": {"Vzz_1e21_V_per_m2": 2.88, "asymmetry": 0.06, "isotope": "2H", "quadrupole_coupling_size_MHz": 0.199, "highest_NQR_line_MHz": 0.152}, "H11": {"Vzz_1e21_V_per_m2": 2.78, "asymmetry": 0.07, "isotope": "2H", "quadrupole_coupling_size_MHz": 0.192, "highest_NQR_line_MHz": 0.147}, "H12": {"Vzz_1e21_V_per_m2": 2.64, "asymmetry": 0.03, "isotope": "2H", "quadrupole_coupling_size_MHz": 0.182, "highest_NQR_line_MHz": 0.138}, "Zn": {"Vzz_1e21_V_per_m2": -3.34, "asymmetry": 0.77, "isotope": "67Zn", "quadrupole_coupling_size_MHz": 9.85, "highest_NQR_line_MHz": 2.71}, "C1": {"Vzz_1e21_V_per_m2": 4.24, "asymmetry": 0.56}, "C2": {"Vzz_1e21_V_per_m2": 0.185, "asymmetry": 0.69}, "C3": {"Vzz_1e21_V_per_m2": 0.45, "asymmetry": 0.45}, "C4": {"Vzz_1e21_V_per_m2": 4.39, "asymmetry": 0.57}, "C5": {"Vzz_1e21_V_per_m2": 3.82, "asymmetry": 0.23}, "C6": {"Vzz_1e21_V_per_m2": 3.35, "asymmetry": 0.68}, "C7": {"Vzz_1e21_V_per_m2": 0.51, "asymmetry": 0.23}, "C8": {"Vzz_1e21_V_per_m2": 2.78, "asymmetry": 0.19}, "C9": {"Vzz_1e21_V_per_m2": 2.65, "asymmetry": 0.24}, "C10": {"Vzz_1e21_V_per_m2": 3.86, "asymmetry": 0.07}, "C11": {"Vzz_1e21_V_per_m2": 3.34, "asymmetry": 0.61}, "O1": {"Vzz_1e21_V_per_m2": -12.7, "asymmetry": 0.62, "isotope": "17O", "quadrupole_coupling_size_MHz": 7.88, "highest_NQR_line_MHz": 2.22}, "O2": {"Vzz_1e21_V_per_m2": -13.0, "asymmetry": 0.63, "isotope": "17O", "quadrupole_coupling_size_MHz": 8.03, "highest_NQR_line_MHz": 2.26}}}, "structure": {"cell": {"a": 6.877, "b": 8.17, "c": 9.803, "alpha": 82.42, "beta": 73.13, "gamma": 75.07}, "sites": [["N", "2i", 0.0771, 0.0431, 0.4933], ["N", "2i", 0.2708, 0.8917, 0.8213], ["H", "2i", 0.0796, 0.6785, 0.4084], ["H", "2i", 0.0772, 0.4793, 0.3533], ["H", "2i", 0.0952, 0.7566, 0.7658], ["H", "2i", 0.162, 0.4688, 0.7777], ["H", "2i", 0.1966, 0.956, 0.2887], ["H", "2i", 0.2992, 0.5689, 0.2829], ["H", "2i", 0.3273, 0.3784, 0.0942], ["H", "2i", 0.3037, 0.2391, 0.5286], ["H", "2i", 0.35, 0.5, 0.9281], ["H", "2i", 0.3652, 0.6577, 0.5417], ["H", "2i", 0.471, 0.0169, 0.862], ["H", "2i", 0.5148, 0.2943, 0.9408], ["Zn", "1a", 0, 0, 0], ["C", "2i", 0.0409, 0.696, 0.2], ["C", "2i", 0.1145, 0.3577, 0.8369], ["C", "2i", 0.1287, 0.5972, 0.3184], ["C", "2i", 0.2018, 0.2901, 0.9511], ["C", "2i", 0.2113, 0.0284, 0.37], ["C", "2i", 0.2445, 0.7916, 0.734], ["C", "2i", 0.3566, 0.3727, 0.9793], ["C", "2i", 0.3956, 0.7379, 0.6093], ["C", "2i", 0.3915, 0.1019, 0.3382], ["C", "2i", 0.4216, 0.2061, 0.4293], ["C", "2i", 0.4506, 0.9405, 0.787], ["O", "2i", 0.1168, 0.8218, 0.1417], ["O", "2i", 0.164, 0.1614, 0.0329]], "relaxed_in": "r²SCAN+rVV10", "starting_structure": "a measured one from the Crystallography Open Database"}, "ground_state": {"method": "r²SCAN+rVV10", "program": "dft", "energy_above_hull_meV_per_atom": 207, "magnetic_order": "none"}, "notes_on_the_results": {"notes": ["By Löwdin's projections, N1's p orbital along the axis of Vzz holds 1.56 electrons, and the two across it 1.09 each on average; N2's p orbital along the axis of Vzz holds 1.60 electrons, and the two across it 1.17 each on average. These counts move charge from anions to cations, so they compare only between sites with like neighbours, and to about 0.03 electron. In our tests such counts followed large changes of a gradient, but not always those of about 10%.", "The remaining notes are on the crystal's structure and ground state.", "Its volume ends 7% smaller than in the measured structure from which it began. The calculation leaves out thermal and zero-point expansion."]}, "run_times": {"this_property": ["r²SCAN+rVV10 single point with electric field gradients (55 atoms, 96 k-points): 34 s on 16 vCPUs (Intel Xeon).", "r²SCAN+rVV10 single point (55 atoms, 96 k-points): 46 s on 16 vCPUs (AMD EPYC).", "Together these used 21 vCPU-minutes."]}}